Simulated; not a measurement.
{"formula": "Rb2PaI4Cl2", "space_group": "C2/m", "property": "effective masses", "method": {"name": "r²SCAN+rVV10 without spin–orbit coupling or phonons, as the bare bands' conductivity masses, averaged over each edge's carriers at 300 K", "program": "The DFT code and BoltzTraP2 26.3.1"}, "notes": ["A carrier's mass is the harmonic mean over directions.", "The distance to the next band is the least at one k-point, among the states within 0.1 eV of the edge.", "A density-of-states mass is that of one band with both spins which would hold as many carriers.", "The moments are held in their order, which a real crystal may have lost at 300 K. Another order, even of nearly the same energy, can halve or double a heavy mass.", "Values are capped at 50 mₑ. A heavier mass is only rough, and the interpolation's noise can make it far too light.", "In reality an actinide's 5f bands are much changed by spin–orbit coupling and by correlation, which are left out, so the figures for any edge that is made of them are only a rough guide.", "Coordinates of k are in the reciprocal axes of the conventional cell.", "The remaining notes are on the crystal's structure and ground state.", "Few compounds of Pa have been made, so a missing competing phase is likelier than usual.", "A partly filled 5f shell has several states in r²SCAN, and a calculation can end in one that is up to 0.1 eV per atom above the lowest, with another gap and another ranking of the magnetic orders.", "r²SCAN puts the filled 5f levels of protactinium too high and the empty ones too low, so the real gap may be much wider than r²SCAN's, as it was by 1.5 to 2 eV in our tests of three dioxides.", "With spin–orbit coupling a gap in r²SCAN+rVV10 is usually too narrow, so it needn't be nearer the real one than the gap without.", "r²SCAN+rVV10 can choose the wrong magnetic order, or give one to a crystal that really has none."], "caution": "Some of these results are doubtful; see the notes after them.", "structure": {"cell": {"a": 13.148, "b": 8.389, "c": 6.529, "beta": 98.53}, "sites": [["Rb", "4i", 0.3424, 0, 0.7094], ["Pa", "2a", 0, 0, 0], ["I", "8j", 0.1068, 0.26, 0.7851], ["Cl", "4i", 0.1526, 0, 0.3025]], "relaxed_in": "r²SCAN+rVV10", "starting_structure": "a calculated one from the Alexandria database"}, "values": {"electron_mass_mₑ": 8.1, "electron_masses_by_direction_mₑ": {"along b": 3.0, "at 6° from a": 35, "at 6° from the normal to the ab plane": "over 50"}, "electron_density_of_states_mass_mₑ": 9.5, "effective_density_of_conduction_states_at_300_K_per_cm3": 7.3e+20, "conduction_bottom_at": "zone-boundary point k = (0.5, 0.5, −0.5)", "distance_to_the_next_conduction_band_of_its_spin_eV": 0.01, "distance_to_the_conduction_bottom_of_the_other_spin_eV": 0.51, "hole_mass_mₑ": "over 50", "hole_masses_by_direction_mₑ": {"along c": "over 50", "along b": "over 50", "normal to the bc plane": "over 50"}, "hole_density_of_states_mass_mₑ": 20, "effective_density_of_valence_states_at_300_K_per_cm3": 2.2e+21, "valence_top_at": "zone-boundary point k = (0.5, 0.5, 0)", "distance_to_the_next_valence_band_of_its_spin_eV": 1.66, "distance_to_the_valence_top_of_the_other_spin_eV": 1.69}, "ground_state": {"method": "r²SCAN+rVV10", "program": "dft", "energy_above_hull_meV_per_atom": 10, "magnetic_order": "ferromagnetic", "kind_of_order_is_decided_in_this_method": false}, "notes_on_the_results": {"notes": ["The conduction band comes within 0.02 eV of its bottom at the zone-boundary point k = (0.5, 0.5, 0) too.", "Electrons, whose edge lies at the zone-boundary point k = (0.5, 0.5, −0.5): 2.96 mₑ along b, 34.9 at 6° from a and 320 at 6° from the normal to the ab plane, with a harmonic mean of 8.12. Their band comes within 0.02 eV of that edge at the zone-boundary point k = (0.5, 0.5, 0), where the gap counts as direct. Their density-of-states mass, that of one band with both spins which would hold as many carriers as all their valleys do, is 9.46 mₑ. At the edge's own wavevector, the next band of its spin lies 0.13 eV higher. Among the states within 0.1 eV of the edge, that vertical distance falls to about 0.01 eV. The other spin's edge lies about 0.51 eV higher.", "Holes, whose edge lies at the zone-boundary point k = (0.5, 0.5, 0): 410 mₑ along c, 3400 along b and 15000 normal to the bc plane, with a harmonic mean of 1100. Their density-of-states mass, that of one band with both spins which would hold as many carriers as all their valleys do, is 19.8 mₑ. At the edge's own wavevector, the next band of its spin lies 2.05 eV lower. Among the states within 0.1 eV of the edge, that vertical distance falls to about 1.66 eV. The other spin's edge lies about 1.69 eV lower.", "The gap of these bands, 1.11 eV, is well under HSE06's, 3.22, so their edges may be other states than the real ones, or have other shapes.", "The remaining notes are on the crystal's structure and ground state.", "The ground state's moments on protactinium are the spins alone, without the orbital moments that spin–orbit coupling brings. The real moments on protactinium, and their order, may be quite different, or they may vanish.", "The magnetic order is undecided, since the lowest states are too close to rank with confidence.", "The gap depends on the order: in r²SCAN+rVV10 and on the same k-points, another state, with opposed spins and no net moment, has a gap that is 0.06 eV wider."], "on_the_method": {"known_error": "We have no test on magnets or on bands as narrow as its electrons' and holes', whose masses depend strongly on the functional, and whose real carriers often hop as small polarons."}}, "run_times": {"this_property": ["r²SCAN+rVV10 single point with band energies, 6 runs (9 atoms, 144 k-points, spin-polarised): from 8 s (bands at 14 k-points) to 67 s (bands at 320 k-points) on 16 vCPUs, summing to 3.3 min.", "BoltzTraP2, band interpolation and Boltzmann transport (9 atoms, 5 bands, 327 irreducible k-points): 3 s on 4 vCPUs (AMD EPYC).", "Together these used 53 vCPU-minutes."]}}